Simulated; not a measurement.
{"material": "amorphous BaTiO₃ on 4H-SiC", "family": "amorphous insulators on GaN and silicon carbide", "design": {"channel": "4H-SiC", "host": "Ba", "guest": "Ti", "share": 0.5, "nitrogen": 0}, "what": "one periodic stack of amorphous BaTiO₃ and 4H-SiC(0001), with two interfaces", "formula": "Ba18Ti18C120H24O66Si120", "method": "Quenched from the melt with the learned potential PET-MAD, and partly relaxed in r²SCAN with the channel's inner planes held. The barriers use this stack's line-up, HSE06 edges for the channel, and dielectric-dependent PBE0 edges for the vibrating glass. The channel is two mirrored halves, whose backs are capped with hydrogen and face each other across a gap.", "check_against_measurements": {"summary": "Barriers for holes were compared with 18 photoemission values from three groups, mostly of simple oxides on GaN. A change of insulator within one group's values was 0.63 eV off, against 1.03 eV for predicting no change, but among the metal oxides alone it was hardly better than predicting no change. Barriers for electrons failed the same check (1.6 eV off, no better than no change), and oxynitrides, the interface's own dipole and the other properties are unchecked.", "properties": {"barrier for holes": {"bar": "missed, with an error in a change of 0.63 eV, where 0.5 was allowed and predicting no change gives 1.03", "least_change_taken_as_resolved": "0.65 eV"}}, "failed": {"barrier for electrons": "an error in a change of 1.63 eV, against a bar of 0.50 and 1.60 for predicting no change"}}, "known_limit": "Against 12 measured cases on GaN and SiC, ten of this method's conduction edges were within about 0.8 eV, as often high as low. MgO's was about 3 eV too low, and that of an oxide of Al and Ti 1.5 eV too high. So a change in the barrier for electrons between insulators was no better than predicting none.", "caveats": ["By our own rule, a cell is partly crystallised if its cations' strongest Bragg peak is over half a perfect crystal's. Glassy ones have 0.15 to 0.4 of it, and some lie between.", "The hybrid's gaps of these glasses can miss those of real films by about 2 eV either way. Silica's is 9.9 eV against a measured 8.9 (Afanas'ev and Stesmans, 2000), and MgO's barriers on GaN are 2.3 eV for holes and 0.1 for electrons, against a measured 1.2 and 2.8 (Supardan and colleagues, 2019)."], "quench_ps": 13.8, "partly_crystallised": false, "strongest_bragg_peak_of_the_cations": 0.215, "barriers_ev": {"electrons": 0.57, "holes": 2.182}, "r2scan_gap_at_one_k_point_ev": 2.021, "largest_force_left_ev_angstrom": 0.091, "structure_from_learned_potential": {"lattice_angstrom": [[9.228, 5.328, 0.0], [-9.228, 5.328, 0.0], [0.0, 0.0, 47.606]], "sites_fractional": [["Si", 0.9987, 0.5009, 0.576], ["Si", 0.1624, 0.8336, 0.5774], ["Si", 0.9989, 0.9948, 0.5763], ["Si", 0.1669, 0.3397, 0.5766], ["Si", 0.3291, 0.6635, 0.5736], ["Si", 0.3313, 0.1686, 0.5771], ["Si", 0.4977, 0.5008, 0.5753], ["Si", 0.6669, 0.8346, 0.5673], ["Si", 0.5011, 0.0014, 0.579], ["Si", 0.6605, 0.3348, 0.5761], ["Si", 0.8333, 0.6649, 0.5757], ["Si", 0.8362, 0.1679, 0.5775], ["C", 0.1642, 0.6687, 0.5622], ["C", 0.333, 0.001, 0.5645], ["C", 0.1637, 0.1672, 0.5641], ["C", 0.3332, 0.4998, 0.5612], ["C", 0.4991, 0.8345, 0.5625], ["C", 0.4955, 0.3333, 0.562], ["C", 0.667, 0.6666, 0.5622], ["C", 0.8349, 0.0008, 0.5624], ["C", 0.6667, 0.1677, 0.5642], ["C", 0.8306, 0.4987, 0.5628], ["C", 0.9977, 0.8311, 0.5619], ["C", 0.9992, 0.3346, 0.5625], ["Si", 0.1655, 0.6669, 0.5229], ["Si", 0.3334, 0.0006, 0.5239], ["Si", 0.1665, 0.1669, 0.5236], ["Si", 0.3326, 0.4989, 0.5224], ["Si", 0.4992, 0.8341, 0.5221], ["Si", 0.4984, 0.3325, 0.5228], ["Si", 0.6668, 0.6658, 0.5219], ["Si", 0.8348, 0.0013, 0.5221], ["Si", 0.6666, 0.1673, 0.5239], ["Si", 0.8333, 0.4995, 0.523], ["Si", 0.0002, 0.8328, 0.5228], ["Si", 0.9998, 0.3339, 0.5232], ["C", 0.1667, 0.5, 0.5096], ["C", 0.3333, 0.8333, 0.5096], ["C", 0.1667, 1.0, 0.5096], ["C", 0.3333, 0.3333, 0.5096], ["C", 0.5, 0.6667, 0.5096], ["C", 0.5, 0.1667, 0.5096], ["C", 0.6667, 0.5, 0.5096], ["C", 0.8333, 0.8333, 0.5096], ["C", 0.6667, 1.0, 0.5096], ["C", 0.8333, 0.3333, 0.5096], ["C", 0.0, 0.6667, 0.5096], ["C", 0.0, 0.1667, 0.5096], ["Si", 0.1667, 0.5, 0.4699], ["Si", 0.3333, 0.8333, 0.4699], ["Si", 0.1667, 1.0, 0.4699], ["Si", 0.3333, 0.3333, 0.4699], ["Si", 0.5, 0.6667, 0.4699], ["Si", 0.5, 0.1667, 0.4699], ["Si", 0.6667, 0.5, 0.4699], ["Si", 0.8333, 0.8333, 0.4699], ["Si", 0.6667, 1.0, 0.4699], ["Si", 0.8333, 0.3333, 0.4699], ["Si", 0.0, 0.6667, 0.4699], ["Si", 0.0, 0.1667, 0.4699], ["C", 0.1667, 0.6667, 0.4566], ["C", 0.3333, 0.0, 0.4566], ["C", 0.1667, 0.1667, 0.4566], ["C", 0.3333, 0.5, 0.4566], ["C", 0.5, 0.8333, 0.4566], ["C", 0.5, 0.3333, 0.4566], ["C", 0.6667, 0.6667, 0.4566], ["C", 0.8333, 0.0, 0.4566], ["C", 0.6667, 0.1667, 0.4566], ["C", 0.8333, 0.5, 0.4566], ["C", 0.0, 0.8333, 0.4566], ["C", 0.0, 0.3333, 0.4566], ["Si", 0.1667, 0.6667, 0.417], ["Si", 0.3333, 0.0, 0.417], ["Si", 0.1667, 0.1667, 0.417], ["Si", 0.3333, 0.5, 0.417], ["Si", 0.5, 0.8333, 0.417], ["Si", 0.5, 0.3333, 0.417], ["Si", 0.6667, 0.6667, 0.417], ["Si", 0.8333, 0.0, 0.417], ["Si", 0.6667, 0.1667, 0.417], ["Si", 0.8333, 0.5, 0.417], ["Si", 0.0, 0.8333, 0.417], ["Si", 0.0, 0.3333, 0.417], ["C", 1.0, 0.5, 0.4039], ["C", 0.1667, 0.8333, 0.4039], ["C", 0.0, 0.0, 0.4039], ["C", 0.1667, 0.3333, 0.4039], ["C", 0.3333, 0.6667, 0.4039], ["C", 0.3333, 0.1667, 0.4039], ["C", 0.5, 0.5, 0.4039], ["C", 0.6667, 0.8333, 0.4039], ["C", 0.5, 1.0, 0.4039], ["C", 0.6667, 0.3333, 0.4039], ["C", 0.8333, 0.6667, 0.4039], ["C", 0.8333, 0.1667, 0.4039], ["Si", 1.0, 0.5, 0.3641], ["Si", 0.1667, 0.8333, 0.3641], ["Si", 0.0, 0.0, 0.3641], ["Si", 0.1667, 0.3333, 0.3641], ["Si", 0.3333, 0.6667, 0.3641], ["Si", 0.3333, 0.1667, 0.3641], ["Si", 0.5, 0.5, 0.3641], ["Si", 0.6667, 0.8333, 0.3641], ["Si", 0.5, 1.0, 0.3641], ["Si", 0.6667, 0.3333, 0.3641], ["Si", 0.8333, 0.6667, 0.3641], ["Si", 0.8333, 0.1667, 0.3641], ["C", 0.1667, 0.6667, 0.3508], ["C", 0.3333, 0.0, 0.3508], ["C", 0.1667, 0.1667, 0.3508], ["C", 0.3333, 0.5, 0.3508], ["C", 0.5, 0.8333, 0.3508], ["C", 0.5, 0.3333, 0.3508], ["C", 0.6667, 0.6667, 0.3508], ["C", 0.8333, 0.0, 0.3508], ["C", 0.6667, 0.1667, 0.3508], ["C", 0.8333, 0.5, 0.3508], ["C", 0.0, 0.8333, 0.3508], ["C", 0.0, 0.3333, 0.3508], ["H", 0.1667, 0.6667, 0.3284], ["H", 0.3333, 0.0, 0.3284], ["H", 0.1667, 0.1667, 0.3284], ["H", 0.3333, 0.5, 0.3284], ["H", 0.5, 0.8333, 0.3284], ["H", 0.5, 0.3333, 0.3284], ["H", 0.6667, 0.6667, 0.3284], ["H", 0.8333, 0.0, 0.3284], ["H", 0.6667, 0.1667, 0.3284], ["H", 0.8333, 0.5, 0.3284], ["H", 0.0, 0.8333, 0.3284], ["H", 0.0, 0.3333, 0.3284], ["Si", 0.0059, 0.5061, 0.0017], ["Si", 0.1708, 0.8382, 0.9994], ["Si", 0.0011, 0.9989, 0.0016], ["Si", 0.1659, 0.3293, 0.9987], ["Si", 0.3367, 0.6689, 0.9992], ["Si", 0.3303, 0.1665, 0.9987], ["Si", 0.5035, 0.5073, 0.9998], ["Si", 0.6704, 0.8364, 0.0022], ["Si", 0.4983, 0.0018, 0.9985], ["Si", 0.6655, 0.3368, 0.0006], ["Si", 0.8365, 0.6754, 0.9978], ["Si", 0.8336, 0.1692, 0.0009], ["C", 0.1718, 0.6711, 0.0129], ["C", 0.3353, 0.0041, 0.0131], ["C", 0.1672, 0.1669, 0.0136], ["C", 0.3327, 0.5, 0.0123], ["C", 0.5009, 0.8361, 0.0129], ["C", 0.4983, 0.3358, 0.0119], ["C", 0.6699, 0.669, 0.014], ["C", 0.8358, 0.0044, 0.0139], ["C", 0.6657, 0.1686, 0.0129], ["C", 0.8352, 0.5047, 0.0123], ["C", 0.0022, 0.8332, 0.0136], ["C", 0.002, 0.3356, 0.0131], ["Si", 0.1679, 0.6677, 0.0528], ["Si", 0.3336, 0.0009, 0.0526], ["Si", 0.1672, 0.1668, 0.0529], ["Si", 0.3331, 0.4999, 0.0524], ["Si", 0.4995, 0.8337, 0.0527], ["Si", 0.4993, 0.3335, 0.0524], ["Si", 0.6675, 0.6667, 0.0531], ["Si", 0.8339, 0.001, 0.0534], ["Si", 0.666, 0.1667, 0.0528], ["Si", 0.8336, 0.5013, 0.0526], ["Si", 0.0003, 0.8329, 0.0528], ["Si", 0.0006, 0.3336, 0.0529], ["C", 0.1667, 0.5, 0.066], ["C", 0.3333, 0.8333, 0.066], ["C", 0.1667, 1.0, 0.066], ["C", 0.3333, 0.3333, 0.066], ["C", 0.5, 0.6667, 0.066], ["C", 0.5, 0.1667, 0.066], ["C", 0.6667, 0.5, 0.066], ["C", 0.8333, 0.8333, 0.066], ["C", 0.6667, 1.0, 0.066], ["C", 0.8333, 0.3333, 0.066], ["C", 0.0, 0.6667, 0.066], ["C", 0.0, 0.1667, 0.066], ["Si", 0.1667, 0.5, 0.1058], ["Si", 0.3333, 0.8333, 0.1058], ["Si", 0.1667, 1.0, 0.1058], ["Si", 0.3333, 0.3333, 0.1058], ["Si", 0.5, 0.6667, 0.1058], ["Si", 0.5, 0.1667, 0.1058], ["Si", 0.6667, 0.5, 0.1058], ["Si", 0.8333, 0.8333, 0.1058], ["Si", 0.6667, 1.0, 0.1058], ["Si", 0.8333, 0.3333, 0.1058], ["Si", 0.0, 0.6667, 0.1058], ["Si", 0.0, 0.1667, 0.1058], ["C", 0.1667, 0.6667, 0.119], ["C", 0.3333, 0.0, 0.119], ["C", 0.1667, 0.1667, 0.119], ["C", 0.3333, 0.5, 0.119], ["C", 0.5, 0.8333, 0.119], ["C", 0.5, 0.3333, 0.119], ["C", 0.6667, 0.6667, 0.119], ["C", 0.8333, 0.0, 0.119], ["C", 0.6667, 0.1667, 0.119], ["C", 0.8333, 0.5, 0.119], ["C", 0.0, 0.8333, 0.119], ["C", 0.0, 0.3333, 0.119], ["Si", 0.1667, 0.6667, 0.1587], ["Si", 0.3333, 0.0, 0.1587], ["Si", 0.1667, 0.1667, 0.1587], ["Si", 0.3333, 0.5, 0.1587], ["Si", 0.5, 0.8333, 0.1587], ["Si", 0.5, 0.3333, 0.1587], ["Si", 0.6667, 0.6667, 0.1587], ["Si", 0.8333, 0.0, 0.1587], ["Si", 0.6667, 0.1667, 0.1587], ["Si", 0.8333, 0.5, 0.1587], ["Si", 0.0, 0.8333, 0.1587], ["Si", 0.0, 0.3333, 0.1587], ["C", 1.0, 0.5, 0.1718], ["C", 0.1667, 0.8333, 0.1718], ["C", 0.0, 0.0, 0.1718], ["C", 0.1667, 0.3333, 0.1718], ["C", 0.3333, 0.6667, 0.1718], ["C", 0.3333, 0.1667, 0.1718], ["C", 0.5, 0.5, 0.1718], ["C", 0.6667, 0.8333, 0.1718], ["C", 0.5, 1.0, 0.1718], ["C", 0.6667, 0.3333, 0.1718], ["C", 0.8333, 0.6667, 0.1718], ["C", 0.8333, 0.1667, 0.1718], ["Si", 1.0, 0.5, 0.2116], ["Si", 0.1667, 0.8333, 0.2116], ["Si", 0.0, 0.0, 0.2116], ["Si", 0.1667, 0.3333, 0.2116], ["Si", 0.3333, 0.6667, 0.2116], ["Si", 0.3333, 0.1667, 0.2116], ["Si", 0.5, 0.5, 0.2116], ["Si", 0.6667, 0.8333, 0.2116], ["Si", 0.5, 1.0, 0.2116], ["Si", 0.6667, 0.3333, 0.2116], ["Si", 0.8333, 0.6667, 0.2116], ["Si", 0.8333, 0.1667, 0.2116], ["C", 0.1667, 0.6667, 0.2248], ["C", 0.3333, 0.0, 0.2248], ["C", 0.1667, 0.1667, 0.2248], ["C", 0.3333, 0.5, 0.2248], ["C", 0.5, 0.8333, 0.2248], ["C", 0.5, 0.3333, 0.2248], ["C", 0.6667, 0.6667, 0.2248], ["C", 0.8333, 0.0, 0.2248], ["C", 0.6667, 0.1667, 0.2248], ["C", 0.8333, 0.5, 0.2248], ["C", 0.0, 0.8333, 0.2248], ["C", 0.0, 0.3333, 0.2248], ["H", 0.1667, 0.6667, 0.2473], ["H", 0.3333, 0.0, 0.2473], ["H", 0.1667, 0.1667, 0.2473], ["H", 0.3333, 0.5, 0.2473], ["H", 0.5, 0.8333, 0.2473], ["H", 0.5, 0.3333, 0.2473], ["H", 0.6667, 0.6667, 0.2473], ["H", 0.8333, 0.0, 0.2473], ["H", 0.6667, 0.1667, 0.2473], ["H", 0.8333, 0.5, 0.2473], ["H", 0.0, 0.8333, 0.2473], ["H", 0.0, 0.3333, 0.2473], ["Ti", 0.9597, 0.8037, 0.6333], ["O", 0.0242, 0.7614, 0.6635], ["Ti", 0.3372, 0.3919, 0.6961], ["O", 0.218, 0.2587, 0.9117], ["O", 0.8524, 0.6735, 0.8348], ["O", 0.3147, 0.6862, 0.7897], ["Ba", 0.4909, 0.6231, 0.7553], ["O", 0.8089, 0.094, 0.8081], ["O", 0.6407, 0.3448, 0.6098], ["O", 0.7667, 0.8186, 0.78], ["Ba", 0.7721, 0.2735, 0.6464], ["Ti", 0.8363, 0.8687, 0.9382], ["O", 0.9172, 0.0759, 0.7009], ["O", 0.8298, 0.1839, 0.966], ["Ba", 0.3512, 0.9347, 0.7698], ["Ba", 0.3356, 0.9539, 0.6539], ["O", 0.2021, 0.1954, 0.7003], ["O", 0.5074, 0.2236, 0.7653], ["O", 0.9449, 0.1055, 0.7556], ["Ti", 0.8398, 0.351, 0.9529], ["O", 0.9376, 0.0582, 0.9243], ["Ti", 0.3648, 0.4404, 0.8402], ["O", 0.6733, 0.3445, 0.9655], ["Ba", 0.7414, 0.5687, 0.6949], ["O", 0.0602, 0.3956, 0.6596], ["O", 0.8219, 0.8414, 0.6568], ["Ba", 0.1315, 0.1802, 0.7988], ["O", 0.866, 0.786, 0.9081], ["O", 0.4692, 0.9216, 0.8262], ["O", 0.0079, 0.5057, 0.9664], ["Ti", 0.6643, 0.0601, 0.8349], ["O", 0.1695, 0.7386, 0.8388], ["O", 0.3082, 0.8409, 0.9131], ["O", 0.8412, 0.6959, 0.9636], ["O", 0.6446, 0.9754, 0.6755], ["O", 0.4788, 0.398, 0.7199], ["O", 0.1804, 0.3063, 0.8468], ["Ti", 0.774, 0.9928, 0.7752], ["O", 0.1709, 0.9944, 0.9208], ["O", 0.0047, 0.5061, 0.6104], ["Ti", 0.1432, 0.1318, 0.9398], ["O", 0.4693, 0.1264, 0.914], ["O", 0.3244, 0.6546, 0.607], ["O", 0.5039, 0.4275, 0.859], ["O", 0.395, 0.629, 0.8466], ["O", 0.1403, 0.8342, 0.6113], ["Ba", 0.6724, 0.064, 0.9159], ["O", 0.6367, 0.2046, 0.8426], ["O", 0.4042, 0.4379, 0.6599], ["O", 0.8353, 0.4008, 0.6984], ["O", 0.5031, 0.9875, 0.6125], ["Ti", 0.0329, 0.7869, 0.8247], ["O", 0.0475, 0.8041, 0.7853], ["Ba", 0.6595, 0.7148, 0.8712], ["Ti", 0.0507, 0.0724, 0.7266], ["O", 0.782, 0.5902, 0.7543], ["O", 0.1579, 0.3077, 0.9647], ["O", 0.1753, 0.3655, 0.6104], ["Ba", 0.0075, 0.0784, 0.8738], ["Ti", 0.1604, 0.5238, 0.6324], ["Ti", 0.5094, 0.6812, 0.9447], ["Ba", 0.5261, 0.735, 0.6404], ["O", 0.2611, 0.6741, 0.6569], ["Ba", 0.6453, 0.4116, 0.8098], ["Ti", 0.328, 0.7265, 0.8254], ["Ti", 0.7602, 0.9081, 0.6874], ["O", 0.3167, 0.1607, 0.964], ["O", 0.8298, 0.6607, 0.6101], ["O", 0.4386, 0.5747, 0.9144], ["O", 0.396, 0.4157, 0.8038], ["Ba", 0.1733, 0.4618, 0.9207], ["O", 0.6549, 0.8227, 0.92], ["O", 0.2133, 0.1279, 0.7525], ["O", 0.6109, 0.9596, 0.7601], ["O", 0.6782, 0.8351, 0.9682], ["O", 0.3363, 0.1844, 0.6123], ["O", 0.5321, 0.2759, 0.6608], ["O", 0.4884, 0.0016, 0.9643], ["Ba", 0.0965, 0.5732, 0.6996], ["O", 0.1845, 0.8431, 0.9657], ["O", 0.9961, 0.989, 0.9677], ["O", 0.8513, 0.156, 0.6105], ["Ba", 0.69, 0.1622, 0.7185], ["O", 0.2939, 0.5083, 0.7144], ["Ti", 0.3971, 0.2077, 0.7358], ["Ba", 0.0244, 0.6968, 0.9233], ["Ba", 0.5122, 0.3735, 0.9216], ["O", 0.3493, 0.6673, 0.9642], ["O", 0.6636, 0.7624, 0.7111], ["Ba", 0.0577, 0.1652, 0.6479], ["O", 0.5153, 0.5306, 0.9654], ["O", 0.9803, 0.8769, 0.7289], ["O", 0.4026, 0.0642, 0.7179], ["O", 0.9928, 0.9743, 0.6102], ["O", 0.5117, 0.5109, 0.6092], ["O", 0.1092, 0.9724, 0.8368], ["Ba", 0.3477, 0.0256, 0.8671], ["Ti", 0.4812, 0.3428, 0.6322], ["O", 0.7216, 0.0007, 0.8647], ["Ti", 0.8932, 0.7694, 0.7618], ["Ti", 0.3354, 0.9793, 0.9372], ["O", 0.8626, 0.3694, 0.917]]}, "structure_after_r2scan": {"lattice_angstrom": [[9.228, 5.328, 0.0], [-9.228, 5.328, 0.0], [0.0, 0.0, 47.606]], "sites_fractional": [["Si", 0.9982, 0.4994, 0.5756], ["Si", 0.1623, 0.8319, 0.5767], ["Si", 0.9983, 0.9933, 0.576], ["Si", 0.1668, 0.3385, 0.5764], ["Si", 0.3291, 0.6627, 0.5744], ["Si", 0.3304, 0.166, 0.5766], ["Si", 0.4965, 0.4971, 0.5753], ["Si", 0.6665, 0.8337, 0.5674], ["Si", 0.5017, 0.001, 0.5787], ["Si", 0.6617, 0.333, 0.5759], ["Si", 0.8326, 0.6635, 0.5752], ["Si", 0.8373, 0.1663, 0.577], ["C", 0.1644, 0.6671, 0.5623], ["C", 0.3327, 0.9994, 0.5642], ["C", 0.1634, 0.1662, 0.564], ["C", 0.3334, 0.4993, 0.5615], ["C", 0.4983, 0.8333, 0.5627], ["C", 0.496, 0.331, 0.562], ["C", 0.6656, 0.6649, 0.5624], ["C", 0.8346, 0.9992, 0.5621], ["C", 0.6676, 0.1669, 0.564], ["C", 0.8305, 0.4975, 0.5626], ["C", 0.9975, 0.8298, 0.5617], ["C", 0.9996, 0.3339, 0.5623], ["Si", 0.1656, 0.6665, 0.523], ["Si", 0.3335, 0.0003, 0.5238], ["Si", 0.1664, 0.1667, 0.5236], ["Si", 0.3326, 0.4988, 0.5226], ["Si", 0.4992, 0.8337, 0.5222], ["Si", 0.4984, 0.332, 0.5228], ["Si", 0.6665, 0.6658, 0.5219], ["Si", 0.8344, 0.0006, 0.522], ["Si", 0.6668, 0.1673, 0.5238], ["Si", 0.8334, 0.4993, 0.523], ["Si", 0.0001, 0.8325, 0.5227], ["Si", 0.9999, 0.3338, 0.5231], ["C", 0.1667, 0.5, 0.5096], ["C", 0.3333, 0.8333, 0.5096], ["C", 0.1667, 1.0, 0.5096], ["C", 0.3333, 0.3333, 0.5096], ["C", 0.5, 0.6667, 0.5096], ["C", 0.5, 0.1667, 0.5096], ["C", 0.6667, 0.5, 0.5096], ["C", 0.8333, 0.8333, 0.5096], ["C", 0.6667, 1.0, 0.5096], ["C", 0.8333, 0.3333, 0.5096], ["C", 0.0, 0.6667, 0.5096], ["C", 0.0, 0.1667, 0.5096], ["Si", 0.1667, 0.5, 0.4699], ["Si", 0.3333, 0.8333, 0.4699], ["Si", 0.1667, 1.0, 0.4699], ["Si", 0.3333, 0.3333, 0.4699], ["Si", 0.5, 0.6667, 0.4699], ["Si", 0.5, 0.1667, 0.4699], ["Si", 0.6667, 0.5, 0.4699], ["Si", 0.8333, 0.8333, 0.4699], ["Si", 0.6667, 1.0, 0.4699], ["Si", 0.8333, 0.3333, 0.4699], ["Si", 0.0, 0.6667, 0.4699], ["Si", 0.0, 0.1667, 0.4699], ["C", 0.1667, 0.6667, 0.4566], ["C", 0.3333, 0.0, 0.4566], ["C", 0.1667, 0.1667, 0.4566], ["C", 0.3333, 0.5, 0.4566], ["C", 0.5, 0.8333, 0.4566], ["C", 0.5, 0.3333, 0.4566], ["C", 0.6667, 0.6667, 0.4566], ["C", 0.8333, 0.0, 0.4566], ["C", 0.6667, 0.1667, 0.4566], ["C", 0.8333, 0.5, 0.4566], ["C", 0.0, 0.8333, 0.4566], ["C", 0.0, 0.3333, 0.4566], ["Si", 0.1667, 0.6667, 0.417], ["Si", 0.3333, 0.0, 0.417], ["Si", 0.1667, 0.1667, 0.417], ["Si", 0.3333, 0.5, 0.417], ["Si", 0.5, 0.8333, 0.417], ["Si", 0.5, 0.3333, 0.417], ["Si", 0.6667, 0.6667, 0.417], ["Si", 0.8333, 0.0, 0.417], ["Si", 0.6667, 0.1667, 0.417], ["Si", 0.8333, 0.5, 0.417], ["Si", 0.0, 0.8333, 0.417], ["Si", 0.0, 0.3333, 0.417], ["C", 1.0, 0.5, 0.4039], ["C", 0.1667, 0.8333, 0.4039], ["C", 0.0, 0.0, 0.4039], ["C", 0.1667, 0.3333, 0.4039], ["C", 0.3333, 0.6667, 0.4039], ["C", 0.3333, 0.1667, 0.4039], ["C", 0.5, 0.5, 0.4039], ["C", 0.6667, 0.8333, 0.4039], ["C", 0.5, 1.0, 0.4039], ["C", 0.6667, 0.3333, 0.4039], ["C", 0.8333, 0.6667, 0.4039], ["C", 0.8333, 0.1667, 0.4039], ["Si", 1.0, 0.5, 0.3641], ["Si", 0.1667, 0.8333, 0.3641], ["Si", 0.0, 0.0, 0.3641], ["Si", 0.1667, 0.3333, 0.3641], ["Si", 0.3333, 0.6667, 0.3641], ["Si", 0.3333, 0.1667, 0.3641], ["Si", 0.5, 0.5, 0.3641], ["Si", 0.6667, 0.8333, 0.3641], ["Si", 0.5, 1.0, 0.3641], ["Si", 0.6667, 0.3333, 0.3641], ["Si", 0.8333, 0.6667, 0.3641], ["Si", 0.8333, 0.1667, 0.3641], ["C", 0.1667, 0.6667, 0.3508], ["C", 0.3333, 0.0, 0.3508], ["C", 0.1667, 0.1667, 0.3508], ["C", 0.3333, 0.5, 0.3508], ["C", 0.5, 0.8333, 0.3508], ["C", 0.5, 0.3333, 0.3508], ["C", 0.6667, 0.6667, 0.3508], ["C", 0.8333, 0.0, 0.3508], ["C", 0.6667, 0.1667, 0.3508], ["C", 0.8333, 0.5, 0.3508], ["C", 0.0, 0.8333, 0.3508], ["C", 0.0, 0.3333, 0.3508], ["H", 0.1667, 0.6667, 0.3284], ["H", 0.3333, 0.0, 0.3284], ["H", 0.1667, 0.1667, 0.3284], ["H", 0.3333, 0.5, 0.3284], ["H", 0.5, 0.8333, 0.3284], ["H", 0.5, 0.3333, 0.3284], ["H", 0.6667, 0.6667, 0.3284], ["H", 0.8333, 0.0, 0.3284], ["H", 0.6667, 0.1667, 0.3284], ["H", 0.8333, 0.5, 0.3284], ["H", 0.0, 0.8333, 0.3284], ["H", 0.0, 0.3333, 0.3284], ["Si", 0.0045, 0.5035, 0.0016], ["Si", 0.1702, 0.8361, 0.9997], ["Si", 0.0005, 0.9971, 0.0019], ["Si", 0.1653, 0.3275, 0.999], ["Si", 0.336, 0.6665, 0.9994], ["Si", 0.3302, 0.1647, 0.999], ["Si", 0.5029, 0.5049, 0.0002], ["Si", 0.669, 0.8349, 0.0021], ["Si", 0.4978, 1.0, 0.9987], ["Si", 0.665, 0.3351, 0.0006], ["Si", 0.8358, 0.6736, 0.9982], ["Si", 0.8328, 0.1673, 0.0009], ["C", 0.1707, 0.6687, 0.0129], ["C", 0.3349, 0.0023, 0.0132], ["C", 0.1668, 0.1652, 0.0137], ["C", 0.3322, 0.4981, 0.0125], ["C", 0.5002, 0.8345, 0.0129], ["C", 0.4983, 0.3342, 0.0121], ["C", 0.669, 0.6679, 0.0139], ["C", 0.8348, 0.0025, 0.0138], ["C", 0.6651, 0.167, 0.0129], ["C", 0.8345, 0.5032, 0.0123], ["C", 0.0019, 0.8319, 0.0138], ["C", 0.0014, 0.3339, 0.0131], ["Si", 0.1677, 0.6672, 0.0528], ["Si", 0.3335, 0.0006, 0.0526], ["Si", 0.167, 0.1664, 0.053], ["Si", 0.3328, 0.4995, 0.0524], ["Si", 0.4994, 0.8334, 0.0527], ["Si", 0.4992, 0.3331, 0.0525], ["Si", 0.6674, 0.6666, 0.053], ["Si", 0.8336, 0.0007, 0.0533], ["Si", 0.6658, 0.1663, 0.0527], ["Si", 0.8334, 0.5012, 0.0526], ["Si", 0.0003, 0.8325, 0.0529], ["Si", 0.0005, 0.3332, 0.0529], ["C", 0.1667, 0.5, 0.066], ["C", 0.3333, 0.8333, 0.066], ["C", 0.1667, 1.0, 0.066], ["C", 0.3333, 0.3333, 0.066], ["C", 0.5, 0.6667, 0.066], ["C", 0.5, 0.1667, 0.066], ["C", 0.6667, 0.5, 0.066], ["C", 0.8333, 0.8333, 0.066], ["C", 0.6667, 1.0, 0.066], ["C", 0.8333, 0.3333, 0.066], ["C", 0.0, 0.6667, 0.066], ["C", 0.0, 0.1667, 0.066], ["Si", 0.1667, 0.5, 0.1058], ["Si", 0.3333, 0.8333, 0.1058], ["Si", 0.1667, 1.0, 0.1058], ["Si", 0.3333, 0.3333, 0.1058], ["Si", 0.5, 0.6667, 0.1058], ["Si", 0.5, 0.1667, 0.1058], ["Si", 0.6667, 0.5, 0.1058], ["Si", 0.8333, 0.8333, 0.1058], ["Si", 0.6667, 1.0, 0.1058], ["Si", 0.8333, 0.3333, 0.1058], ["Si", 0.0, 0.6667, 0.1058], ["Si", 0.0, 0.1667, 0.1058], ["C", 0.1667, 0.6667, 0.119], ["C", 0.3333, 0.0, 0.119], ["C", 0.1667, 0.1667, 0.119], ["C", 0.3333, 0.5, 0.119], ["C", 0.5, 0.8333, 0.119], ["C", 0.5, 0.3333, 0.119], ["C", 0.6667, 0.6667, 0.119], ["C", 0.8333, 0.0, 0.119], ["C", 0.6667, 0.1667, 0.119], ["C", 0.8333, 0.5, 0.119], ["C", 0.0, 0.8333, 0.119], ["C", 0.0, 0.3333, 0.119], ["Si", 0.1667, 0.6667, 0.1587], ["Si", 0.3333, 0.0, 0.1587], ["Si", 0.1667, 0.1667, 0.1587], ["Si", 0.3333, 0.5, 0.1587], ["Si", 0.5, 0.8333, 0.1587], ["Si", 0.5, 0.3333, 0.1587], ["Si", 0.6667, 0.6667, 0.1587], ["Si", 0.8333, 0.0, 0.1587], ["Si", 0.6667, 0.1667, 0.1587], ["Si", 0.8333, 0.5, 0.1587], ["Si", 0.0, 0.8333, 0.1587], ["Si", 0.0, 0.3333, 0.1587], ["C", 1.0, 0.5, 0.1718], ["C", 0.1667, 0.8333, 0.1718], ["C", 0.0, 0.0, 0.1718], ["C", 0.1667, 0.3333, 0.1718], ["C", 0.3333, 0.6667, 0.1718], ["C", 0.3333, 0.1667, 0.1718], ["C", 0.5, 0.5, 0.1718], ["C", 0.6667, 0.8333, 0.1718], ["C", 0.5, 1.0, 0.1718], ["C", 0.6667, 0.3333, 0.1718], ["C", 0.8333, 0.6667, 0.1718], ["C", 0.8333, 0.1667, 0.1718], ["Si", 1.0, 0.5, 0.2116], ["Si", 0.1667, 0.8333, 0.2116], ["Si", 0.0, 0.0, 0.2116], ["Si", 0.1667, 0.3333, 0.2116], ["Si", 0.3333, 0.6667, 0.2116], ["Si", 0.3333, 0.1667, 0.2116], ["Si", 0.5, 0.5, 0.2116], ["Si", 0.6667, 0.8333, 0.2116], ["Si", 0.5, 1.0, 0.2116], ["Si", 0.6667, 0.3333, 0.2116], ["Si", 0.8333, 0.6667, 0.2116], ["Si", 0.8333, 0.1667, 0.2116], ["C", 0.1667, 0.6667, 0.2248], ["C", 0.3333, 0.0, 0.2248], ["C", 0.1667, 0.1667, 0.2248], ["C", 0.3333, 0.5, 0.2248], ["C", 0.5, 0.8333, 0.2248], ["C", 0.5, 0.3333, 0.2248], ["C", 0.6667, 0.6667, 0.2248], ["C", 0.8333, 0.0, 0.2248], ["C", 0.6667, 0.1667, 0.2248], ["C", 0.8333, 0.5, 0.2248], ["C", 0.0, 0.8333, 0.2248], ["C", 0.0, 0.3333, 0.2248], ["H", 0.1667, 0.6667, 0.2473], ["H", 0.3333, 0.0, 0.2473], ["H", 0.1667, 0.1667, 0.2473], ["H", 0.3333, 0.5, 0.2473], ["H", 0.5, 0.8333, 0.2473], ["H", 0.5, 0.3333, 0.2473], ["H", 0.6667, 0.6667, 0.2473], ["H", 0.8333, 0.0, 0.2473], ["H", 0.6667, 0.1667, 0.2473], ["H", 0.8333, 0.5, 0.2473], ["H", 0.0, 0.8333, 0.2473], ["H", 0.0, 0.3333, 0.2473], ["Ti", 0.9628, 0.7979, 0.6319], ["O", 0.0216, 0.7525, 0.6624], ["Ti", 0.3531, 0.3652, 0.6969], ["O", 0.2134, 0.253, 0.9121], ["O", 0.8639, 0.6487, 0.8348], ["O", 0.3299, 0.6562, 0.7887], ["Ba", 0.5138, 0.6026, 0.7548], ["O", 0.8164, 0.0788, 0.808], ["O", 0.6434, 0.3391, 0.6101], ["O", 0.7905, 0.8117, 0.7809], ["Ba", 0.7611, 0.2468, 0.6461], ["Ti", 0.8362, 0.8599, 0.939], ["O", 0.9193, 0.0597, 0.7009], ["O", 0.829, 0.181, 0.966], ["Ba", 0.3662, 0.9054, 0.7697], ["Ba", 0.3335, 0.9342, 0.6528], ["O", 0.2041, 0.174, 0.6982], ["O", 0.5091, 0.1952, 0.7701], ["O", 0.9576, 0.0991, 0.7552], ["Ti", 0.8365, 0.3458, 0.9524], ["O", 0.9352, 0.0508, 0.9247], ["Ti", 0.373, 0.4121, 0.8413], ["O", 0.672, 0.3421, 0.9654], ["Ba", 0.7592, 0.5633, 0.6939], ["O", 0.0508, 0.3807, 0.6585], ["O", 0.8216, 0.8334, 0.6557], ["Ba", 0.1413, 0.1505, 0.7996], ["O", 0.8736, 0.784, 0.9081], ["O", 0.4822, 0.8918, 0.8255], ["O", 0.0041, 0.5002, 0.9663], ["Ti", 0.6734, 0.0349, 0.8355], ["O", 0.179, 0.7081, 0.8368], ["O", 0.3047, 0.8315, 0.9135], ["O", 0.8396, 0.6938, 0.9639], ["O", 0.6449, 0.9635, 0.6752], ["O", 0.4942, 0.371, 0.7209], ["O", 0.1902, 0.2731, 0.8468], ["Ti", 0.7899, 0.9814, 0.7749], ["O", 0.1729, 0.9926, 0.9214], ["O", 0.0014, 0.5021, 0.6101], ["Ti", 0.1414, 0.1293, 0.941], ["O", 0.4704, 0.1158, 0.9138], ["O", 0.3237, 0.6566, 0.608], ["O", 0.5138, 0.4054, 0.8609], ["O", 0.3999, 0.6002, 0.8466], ["O", 0.1403, 0.8298, 0.6107], ["Ba", 0.6775, 0.0542, 0.9163], ["O", 0.6386, 0.1731, 0.845], ["O", 0.4208, 0.4277, 0.6612], ["O", 0.838, 0.3844, 0.699], ["O", 0.5062, 0.9919, 0.6122], ["Ti", 0.0436, 0.7601, 0.8242], ["O", 0.0594, 0.7793, 0.7848], ["Ba", 0.6607, 0.6968, 0.8729], ["Ti", 0.0578, 0.0594, 0.7257], ["O", 0.7858, 0.5794, 0.7531], ["O", 0.1572, 0.3038, 0.965], ["O", 0.1762, 0.3641, 0.6104], ["Ba", 0.0193, 0.0506, 0.876], ["Ti", 0.1535, 0.5136, 0.6318], ["Ti", 0.5082, 0.6735, 0.9452], ["Ba", 0.5182, 0.7021, 0.6427], ["O", 0.2574, 0.6543, 0.6585], ["Ba", 0.6556, 0.3858, 0.8138], ["Ti", 0.339, 0.6978, 0.8243], ["Ti", 0.7607, 0.8951, 0.6864], ["O", 0.3173, 0.1579, 0.9642], ["O", 0.8261, 0.6562, 0.6097], ["O", 0.4367, 0.568, 0.9144], ["O", 0.4098, 0.3888, 0.8053], ["Ba", 0.1708, 0.4568, 0.9215], ["O", 0.6572, 0.81, 0.9198], ["O", 0.2208, 0.1186, 0.7516], ["O", 0.6249, 0.9374, 0.759], ["O", 0.6748, 0.8339, 0.9679], ["O", 0.3327, 0.1772, 0.6118], ["O", 0.5178, 0.244, 0.6599], ["O", 0.4892, 0.999, 0.9644], ["Ba", 0.1049, 0.5389, 0.7013], ["O", 0.1836, 0.8396, 0.9659], ["O", 0.9956, 0.9854, 0.968], ["O", 0.8567, 0.1538, 0.6098], ["Ba", 0.699, 0.1464, 0.7189], ["O", 0.3072, 0.4788, 0.7155], ["Ti", 0.4103, 0.1882, 0.7394], ["Ba", 0.0248, 0.6904, 0.9249], ["Ba", 0.5034, 0.36, 0.922], ["O", 0.3492, 0.6628, 0.9644], ["O", 0.6629, 0.7418, 0.7087], ["Ba", 0.0627, 0.1589, 0.6472], ["O", 0.5139, 0.5248, 0.9656], ["O", 0.989, 0.8639, 0.7291], ["O", 0.4128, 0.0444, 0.7211], ["O", 0.9923, 0.9704, 0.6099], ["O", 0.5062, 0.4989, 0.6093], ["O", 0.122, 0.944, 0.8368], ["Ba", 0.3577, 0.9972, 0.8675], ["Ti", 0.4833, 0.328, 0.6318], ["O", 0.7314, 0.9769, 0.8652], ["Ti", 0.9071, 0.7553, 0.7617], ["Ti", 0.3353, 0.974, 0.9376], ["O", 0.8606, 0.3633, 0.9166]]}, "definitions": "The barrier for holes is the channel's valence edge less the insulator's, and that for electrons is the insulator's conduction edge less the channel's. By our own rule, the glass's valence edge passes over one filled level for every 20 anions, which in oxides usually puts it 0.2 to 0.7 eV under the highest, and with nitrogen can put it further. Its conduction edge passes over up to as many empty levels that are spread over fewer than ten atoms.", "run_times": ["r²SCAN and HSE06 on the channel's crystal (8 atoms): 8 s on 16 vCPUs (Intel Xeon).", "melt, quench and vibrations of the glass with PET-MAD, 6 runs (100 atoms): 1,839 to 3,179 s each on 4 vCPUs (AMD EPYC).", "r²SCAN relaxation of the glass in the DFT code, 6 runs (100 atoms): 161 to 1,033 s each on 16 vCPUs (AMD EPYC, Intel Xeon).", "levels of the glass in the DFT code, once with HSE06 and twice with dielectric-dependent PBE0, 6 runs (100 atoms): 462 to 707 s each on 16 vCPUs (AMD EPYC, Intel Xeon).", "melt and quench of the insulator on the channel with PET-MAD, 10 runs (270 atoms): 607 to 2,764 s each on 16 vCPUs (AMD EPYC, Intel Xeon).", "r²SCAN relaxation of the stack in the DFT code, 10 runs (366 atoms): 213 to 989 s each on 16 vCPUs (AMD EPYC, Intel Xeon)."]}